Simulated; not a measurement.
{"formula": "In3O3N", "space_group": "Ima2", "property": "band gap", "method": {"name": "HSE06, without phonons or spin–orbit coupling, but for the values that name the coupling", "program": "dft", "known_error": "In our tests on 31 oxides and halides of Zn, Cd, Ga, In, Ge, Sn or Sb, HSE06's gap was nearly always narrower than the measured one, by 0.55 eV on average."}, "notes": ["The change that spin–orbit coupling makes to the gap is from HSE06 made self-consistent with it."], "caution": "The crystal's structure or ground state is in some doubt; see the notes after the results.", "structure": {"cell": {"a": 6.48, "b": 9.129, "c": 6.505}, "sites": [["In", "4a", 0, 0, 0], ["In", "4b", 0.25, 0.1161, 0.4782], ["In", "4b", 0.25, 0.7467, 0.7425], ["O", "4b", 0.25, 0.5125, 0.2551], ["O", "8c", 0.0137, 0.7458, 0.489], ["N", "4b", 0.25, 0.5135, 0.7159]], "relaxed_in": "r²SCAN", "starting_structure": "a calculated one from the Materials Project"}, "values": {"band_gap_eV": 0.59, "gap_type": "direct", "valence_top_at": "Γ", "conduction_bottom_at": "Γ", "least_direct_gap_eV": 0.59, "band_gap_with_spin_orbit_eV": 0.6, "least_direct_gap_with_spin_orbit_eV": 0.6}, "ground_state": {"method": "r²SCAN", "program": "dft", "energy_above_hull_meV_per_atom": 63, "band_gap_eV": 0.0, "magnetic_order": "none"}, "notes_on_the_results": {"notes": ["The structure was relaxed as a metal's, since r²SCAN leaves it no gap.", "The remaining notes are on the crystal's structure and ground state.", "Another structure of this formula, one from the Materials Project in space group R-3m, lies 22 meV per atom below the crystal.", "The ground state's bands, in r²SCAN, touch or overlap only slightly, and that functional can close a real gap."]}, "run_times": {"this_property": ["HSE06 single point with band energies, 2 runs (14 atoms, 75 k-points, bands at 4 k-points): 28 to 40 s each on 16 vCPUs (AMD EPYC).", "r²SCAN+SOC single point with band energies (14 atoms, 5×5×5 k-mesh, with a search for the band edges over many further k-points): 19 s on 16 vCPUs (AMD EPYC).", "HSE06+SOC single point with band energies, 2 runs (14 atoms, 75 k-points): 2.3 min (bands at 2 k-points) and 3.5 min (bands at 4 k-points) on 32 vCPUs.", "Together these used 3.5 vCPU-hours."]}}